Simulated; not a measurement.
{"formula": "CdTeO3", "space_group": "Pnma", "property": "relaxed structure and ground state", "method": {"name": "r²SCAN", "program": "VASP 6.6.1", "in_general": "The crystal is relaxed with density functional theory in VASP, a plane-wave PAW code, using r²SCAN, a meta-GGA functional, with spin. DFT starts from a learned potential's guess (PET-MAD or PET-OMat) where that lies near the starting structure, and from the starting structure too where the guess goes far. A few collinear magnetic orders are tried wherever a moment survives, and the relaxation keeps the starting symmetry unless such an order lowers it. All this is at 0 K, for perfectly ordered crystals, without zero-point energy, spin–orbit coupling, a Hubbard U or long-range dispersion forces. VASP gives the energies, forces and stresses, and our own optimiser moves the atoms and the cell, with the stress corrected for the finite cutoff."}, "values": {"volume_Å3_per_atom": 15.09, "density_g_per_cm3": 6.34, "formation_energy_eV_per_atom": -1.256, "cohesive_energy_eV_per_atom": 3.61, "band_gap_eV": 3.05, "least_direct_gap_eV": 3.14, "magnetic_order": "none"}, "structure": {"cell": {"a": 7.491, "b": 14.557, "c": 11.071}, "sites": [["Cd", "8d", 0.0349, 0.0008, 0.233], ["Cd", "8d", 0.2161, 0.1328, 0.978], ["Te", "4c", 0.1935, 0.25, 0.2313], ["Te", "4c", 0.421, 0.25, 0.7301], ["Te", "8d", 0.1946, 0.0851, 0.5008], ["O", "4c", 0.1539, 0.25, 0.8517], ["O", "4c", 0.3479, 0.25, 0.0975], ["O", "8d", 0.0203, 0.6504, 0.3326], ["O", "8d", 0.057, 0.1521, 0.1711], ["O", "8d", 0.0833, 0.5964, 0.0771], ["O", "8d", 0.1359, 0.5205, 0.5915], ["O", "8d", 0.2337, 0.5087, 0.8688]], "relaxed_in": "r²SCAN", "starting_structure": "a measured one from the Crystallography Open Database", "before_relaxation": {"space_group": "Pnma", "cell": {"a": 7.458, "b": 14.522, "c": 11.046}, "sites": [["Cd", "8d", 0.0352, 0.0007, 0.2329], ["Cd", "8d", 0.2169, 0.133, 0.98], ["Te", "4c", 0.1909, 0.25, 0.2336], ["Te", "4c", 0.4254, 0.25, 0.7301], ["Te", "8d", 0.194, 0.085, 0.5002], ["O", "4c", 0.16, 0.25, 0.8448], ["O", "4c", 0.3478, 0.25, 0.0982], ["O", "8d", 0.0145, 0.6492, 0.3335], ["O", "8d", 0.0596, 0.1525, 0.1743], ["O", "8d", 0.0875, 0.5951, 0.074], ["O", "8d", 0.1376, 0.5192, 0.5932], ["O", "8d", 0.2314, 0.508, 0.8686]]}}, "measured": ["Measured at 293 K: a = 7.458 Å, b = 14.522 Å and c = 11.046 Å (Poupon et al., Dalton Transactions, 2017; COD 7041643). The relaxed volume is 0.9% larger. In the measured cell, the relaxed fractional coordinates put every atom within 0.09 Å of its measured place."], "notes_on_the_results": {"notes": ["Relaxed CdTeO₃: space group Pnma, 80 atoms in the primitive cell, 15.09 Å³ per atom, 6.34 g/cm³", "Neighbours: Cd1 has 7 O (6 at 2.26 to 2.46 and 1 at 2.94 Å). Cd2 has 7 O at 2.25 to 2.56 Å. Te1 and Te3 have 3 O at 1.87 to 1.91 Å [TeO₃ trigonal pyramid]. Te2 has 4 O (2 at 1.89, 1 at 1.97 and 1 at 2.41 Å) [TeO₃ trigonal pyramid]. O1 has 2 Te at 1.97 and 2.41 Å and 2 Cd at 2.25 Å. O2, O3, O4 and O5 have 1 Te at 1.87 to 1.89 Å and 2 Cd at 2.26 to 2.56 Å. O6 has 1 Te at 1.89 Å and 3 Cd (2 at 2.34 and 1 at 2.94 Å). O7 has 1 Te at 1.91 Å and 3 Cd (1 at 2.30, 1 at 2.31 and 1 at 2.39 Å). The shortest Cd–Cd distance is 3.41 Å.", "Formation energy: −1.256 eV per atom, from hcp Cd (space group P6_3/mmc), trigonal Te (space group P3_121) and O₂ molecules.", "Magnetism: no moments survive from a start with parallel spins.", "Band gap (r²SCAN): 3.05 eV, indirect, from Γ to a point near k = (0.29, 0, 0). At their nearest, the two edges' k-points lie 0.24 Å⁻¹ apart. The least direct gap is 3.14 eV, at a point near k = (0.19, 0, 0). Here k is in the reciprocal axes of the conventional cell."]}, "run_times": {"this_calculation": ["The learned potential PET-MAD, first guess at the structure, which DFT may not use (80 atoms): 26 s on 4 vCPUs (AMD EPYC).", "VASP, r²SCAN single point, 2 runs (80 atoms): 28 min (4 k-points, spin-polarised, light settings) and 34 min (16 k-points) on 16 vCPUs (AMD EPYC).", "The learned potential PET-OMat, finite-difference Hessian to precondition DFT's relaxation (80 atoms): 24 s on 4 vCPUs (AMD EPYC).", "VASP, r²SCAN relaxation (80 atoms, 4 k-points, 5 steps): 64 min on 16 vCPUs (Intel Xeon).", "VASP, r²SCAN single point with band energies (80 atoms, 12 k-points, bands at 87 k-points): 3.7 h on 16 vCPUs (Intel Xeon).", "Together these used 92 vCPU-hours."]}}